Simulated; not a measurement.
{"formula": "V4Mn3Co", "space_group": "Pmmm", "property": "orbital make-up of the electronic states", "method": {"name": "r²SCAN, with Löwdin's projections of the states", "program": "our DFT code", "known_error": "In our tests on 61 crystals, our DFT code and VASP agreed within 0.05 eV on a centre and 1 point on a share nine times in ten, but another choice of orbitals often changes a share by 10 to 60% of itself, and typically moves a centre by 0.1 eV, or by 0.3 for an early metal's d and 0.7 for a metal's p."}, "notes": ["Our DFT code projects the states on free atoms' orbitals, made orthogonal by Löwdin's method, and our own script averages over energy, so counts and shares are approximate.", "A shell's centre is the mean energy of the middle 80% of its filled states, over all its element's atoms, and its marks are the means around their 10% and 90% points. Its count includes its share of the bonds, so a formally empty shell has one too.", "Energies are from the Fermi level, and states are counted down to −12 eV, or −17 for V 3d. A shell may have gaps between its marks, so its centre is a mean and needn't be a level. Weight in a distant band can pull a mark far out, and the centre too.", "Densities of states are of both spins, and are converged to about 5%, except beside narrow peaks and in dips. Those at the Fermi level are averaged over about 0.1 eV, so beside a steep edge they take in its tail.", "The rest of the states lies in shells that aren't named, such as most elements' outer s, or in no orbital, as between the atoms. Most metals' empty p shells aren't projected on, so their neighbours' counts and shares take in part of that weight.", "The remaining notes are on the crystal's structure and ground state.", "r²SCAN puts the magnetic metals Cr, Fe and Co too low in energy beside many of their compounds, so one that has been made can seem unstable, most of all where that element is among its competing phases.", "r²SCAN can give a metal moments that are too large, or that the real one lacks, and can choose the wrong order.", "r²SCAN's large moments on V made several metals' volumes over 5% too large in our tests."], "structure": {"cell": {"a": 2.97, "b": 4.129, "c": 8.254}, "sites": [["V", "1a", 0, 0, 0], ["V", "1c", 0, 0, 0.5], ["V", "2r", 0, 0.5, 0.2546], ["Mn", "1f", 0.5, 0.5, 0], ["Mn", "2s", 0.5, 0, 0.2528], ["Co", "1h", 0.5, 0.5, 0.5]], "relaxed_in": "r²SCAN", "starting_structure": "a calculated one from the Alexandria database"}, "values": {"filled_shells": {"V 3d": {"electrons_per_atom": 3.9, "centre_eV": -2.11, "lower_mark_eV": -4.0, "upper_mark_eV": -0.6}, "Mn 3d": {"electrons_per_atom": 5.8, "centre_eV": -2.55, "lower_mark_eV": -3.9, "upper_mark_eV": -1.1}, "Co 3d": {"electrons_per_atom": 7.8, "centre_eV": -2.42, "lower_mark_eV": -4.0, "upper_mark_eV": -1.2}}, "states_at_the_fermi_level_per_eV_per_atom": 0.53, "mean_states_per_eV_per_atom_in_ranges_from_the_fermi_level": {"−1.5 to 0 eV": 0.95, "−0.3 to 0 eV": 0.48, "0 to 0.3 eV": 0.56, "0 to 1.5 eV": 1.0}, "shares_at_the_fermi_level_percent": {"V 3d": 50, "Mn 3d": 27, "Co 3d": 7, "the rest": 17}, "states_at_the_fermi_level_per_eV_per_atom_of_its_element": {"V 3d": 0.53, "Mn 3d": 0.38, "Co 3d": 0.27}}, "ground_state": {"method": "r²SCAN", "program": "our DFT code", "energy_above_hull_meV_per_atom": 45, "magnetic_order": "ferrimagnetic"}, "notes_on_the_results": {"notes": ["Within 1.5 eV of the Fermi level the density of states, per eV and atom and averaged over about 0.1 eV, is highest (1.71) at the lower end of that range. Within 1.5 eV of the Fermi level it is lowest (0.47) at −0.15 eV."]}, "run_times": {"this_property": ["Our DFT code, r²SCAN single point with density of states (8 atoms, 540 k-points, 2,816-point k-mesh for the density of states, spin-polarised): 62 s on 16 vCPUs (AMD EPYC)."]}}